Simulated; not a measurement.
{"material": "amorphous SiO₂/largely crystalline HfO₂ with an oxide layer of Lu", "family": "dipole layers between amorphous silica and largely crystalline hafnia", "design": {"dopant": "Lu", "codopant": null, "share": 50}, "added_cations_1e14_per_cm2": {"Lu": 7.26}, "method": "Learned potentials made this structure. NEP89 quenched the two films, and PET-MAD relaxed them, and then, with every mass set to 25 u, melted the middle of the stack at 5000 K, held it at 3200 K for 4.5 ps, cooled it to 1400 K in 9 ps and then to 100 K, and relaxed it. r²SCAN at 500 eV (PAW, Γ point, dipole correction) then relaxed it for up to 12 steps, towards 0.12 eV/Å. Atoms tagged 0 stayed where the potentials put them, and those tagged 2 moved as one body. The undoped stacks' and crystalline oxides' values were calculated beforehand in the DFT code, with the same PAW files. A threshold shift is the vacuum step of a blank, which is the same stack with a layer of HfO₂, less this stack's.", "check_against_measurements": "This method missed its check: for six elements, differences between mean shifts were 0.32 V off, where 0.25 was allowed and predicting no change gives 0.44. That supports a large change's direction, and not its size. The other quantities are unchecked. No measured shift was compared for Lu.", "limits": "There is no silicon channel, gate metal or fixed charge, and the layer was put at the interface by hand. The potentials have no explicit long-range electrostatics. PET-MAD's energies favour large dipoles more than r²SCAN's do, so it probably exaggerates differences between layers. The slab's free faces can set its gap. The melt's height is fixed by an assumed volume for each oxide, which the added thickness mostly repeats.", "note": "This is one small glass. Its step scatters from glass to glass by 0.6 to 1.2 V, depending on the layer, so only the mean of many is a prediction. A state's shares are as the DFT code divides it among the atoms, and another division would give other shares.", "zero_of_the_shifts": "The blank only adds HfO₂ to HfO₂, which should shift nothing, yet its vacuum step lies 0.26 ± 0.05 V from that of the stack with no layer, for an unknown cause. So the zero of these shifts is unsure by about that much, and those from the blank were mostly more negative than the measured ones. This layer's mean shift is negative from the blank and positive from the stack with no layer, so the calculation doesn't show which way it moves a threshold.", "threshold_shift_of_all_cells_V": {"mean": -0.252, "standard_error": 0.076, "cells": 128, "mean_from_the_stack_with_no_layer": 0.013}, "r2SCAN": {"vacuum_step_hafnia_less_silica_eV": -0.824, "slab_gap_eV": 4.17, "highest_filled_state_shares": {"O": 0.9, "Si": 0.02, "Hf": 0.0, "Lu": 0.07}, "lowest_empty_state_shares": {"O": 0.59, "Si": 0.04, "Hf": 0.1, "Lu": 0.27}, "threshold_shift_V": -1.104, "largest_force_left_eV_per_angstrom": 0.365, "dopants": {"Lu": {"effective_coordination_number": 5.29, "oxygen_bond_angstrom": 2.212, "share_of_its_oxygens_on_Si": 0.52, "share_of_its_oxygens_on_Hf": 0.55}}, "Si_O_Si_bridges": 40, "oxygens_on_one_Si": 16, "O_O_bonds": 0}, "structure_from_the_learned_potentials": {"cell_angstrom": [10.5, 10.5, 29.0], "elements": "O O O O Si O O Si Si Si O O Si O O O O Si Si O O O O O Si Si O Si O O O O O Si Si Si O Si Si Si Si O O O O O O Si O O O O O O O O O O Si Si Si O O Si O O Si O O O Si O O O O O Hf O O Hf O O O O Hf O O O O O O O Hf O Hf O Hf O O Hf O O Hf Hf Hf Hf O Hf Hf O O Hf O O Hf O O O O O O Hf Hf O Hf O O O O O Hf Hf Hf O O Hf O Hf O O Hf O O O O Lu O O Lu Lu Lu Lu Lu Lu O O O O Lu O O O O O", "tags": "10110100000110001001000101100101011111111000110110010101111011101001000121111222212212211111221112221112111221121212212121112112121222221221122211111111111111111111", "positions_angstrom": [[1.11, 5.66, 10.743], [8.428, 9.501, 7.434], [1.315, 2.594, 9.55], [8.074, 5.965, 13.899], [6.46, 1.243, 5.958], [7.812, 5.801, 11.27], [7.334, 5.438, 5.674], [0.918, 10.482, 6.472], [5.293, 10.36, 8.202], [8.407, 6.592, 6.133], [3.147, 2.494, 6.041], [8.125, 3.793, 16.312], [8.251, 7.283, 10.738], [2.041, 4.934, 6.011], [6.105, 4.55, 7.924], [6.341, 0.931, 7.55], [5.278, 0.055, 9.776], [0.314, 2.493, 8.284], [7.405, 8.448, 8.13], [5.503, 7.472, 11.697], [0.814, 1.424, 7.194], [8.409, 8.034, 5.302], [5.873, 8.886, 7.741], [4.658, 5.216, 10.289], [0.693, 5.272, 6.878], [6.769, 2.983, 16.154], [5.468, 0.896, 12.057], [3.574, 0.929, 6.086], [9.287, 2.164, 8.677], [5.308, 2.728, 9.799], [3.861, 0.274, 7.561], [1.195, 8.153, 9.875], [2.281, 0.068, 5.574], [0.731, 9.573, 9.292], [1.48, 6.259, 12.223], [8.052, 4.933, 12.669], [4.734, 5.437, 13.218], [0.601, 6.671, 9.576], [9.058, 1.127, 9.956], [5.453, 4.0, 13.708], [3.711, 9.089, 15.181], [7.872, 6.982, 7.625], [10.147, 10.115, 5.523], [5.003, 0.852, 5.288], [7.525, 1.211, 10.428], [9.524, 6.914, 9.768], [0.218, 3.897, 7.543], [5.88, 1.372, 10.562], [4.485, 9.486, 13.79], [9.927, 5.966, 6.108], [1.153, 6.205, 8.106], [8.301, 8.302, 12.009], [7.592, 0.254, 5.297], [0.435, 7.291, 12.812], [3.555, 4.084, 8.051], [9.38, 4.031, 12.643], [10.099, 1.552, 11.169], [0.35, 4.195, 15.967], [1.21, 1.524, 10.773], [6.264, 4.364, 6.292], [4.551, 6.204, 11.649], [1.678, 0.114, 10.121], [1.732, 5.088, 13.382], [4.898, 4.13, 8.965], [9.707, 10.155, 9.575], [6.743, 2.852, 5.843], [3.355, 4.049, 6.426], [6.861, 1.5, 15.502], [0.94, 9.397, 7.676], [4.732, 4.597, 5.737], [8.635, 9.6, 5.825], [7.363, 8.245, 9.729], [4.593, 9.57, 21.897], [9.532, 0.586, 16.233], [5.95, 7.987, 19.621], [5.819, 4.013, 15.3], [7.151, 2.701, 19.639], [7.362, 0.823, 23.657], [2.064, 9.568, 21.691], [0.822, 2.57, 23.279], [7.362, 7.826, 23.668], [0.736, 9.744, 17.88], [7.362, 4.318, 23.663], [4.919, 4.324, 23.705], [9.826, 0.787, 18.421], [4.919, 7.818, 23.708], [4.598, 2.572, 21.892], [9.917, 8.313, 15.875], [0.82, 7.696, 19.407], [3.279, 0.082, 15.703], [3.199, 6.254, 18.071], [8.793, 5.956, 18.027], [6.067, 2.57, 23.286], [9.841, 9.569, 21.9], [1.919, 3.055, 16.304], [1.616, 1.882, 14.752], [4.577, 0.807, 18.233], [4.92, 0.822, 23.708], [7.313, 6.078, 21.708], [6.066, 9.57, 23.289], [5.976, 4.318, 19.684], [3.27, 7.842, 20.066], [7.674, 10.294, 16.084], [0.817, 6.07, 23.282], [1.904, 2.559, 19.552], [1.963, 9.518, 19.565], [8.664, 2.456, 18.32], [3.479, 7.82, 22.177], [6.062, 6.071, 23.289], [8.448, 4.346, 20.077], [8.504, 0.715, 20.086], [8.726, 7.822, 22.19], [3.261, 2.479, 17.911], [7.312, 9.572, 21.704], [7.252, 6.05, 19.498], [4.596, 6.072, 21.889], [10.174, 4.324, 23.71], [4.477, 7.905, 16.023], [2.115, 7.823, 23.655], [3.186, 4.262, 20.008], [9.842, 6.074, 21.896], [1.961, 6.046, 19.625], [7.128, 9.612, 19.581], [0.789, 4.498, 19.024], [3.482, 4.321, 22.174], [0.76, 0.817, 19.883], [5.943, 0.92, 19.684], [2.069, 2.573, 21.691], [8.445, 7.848, 19.981], [2.116, 4.317, 23.648], [4.571, 7.751, 18.161], [3.484, 0.82, 22.174], [8.73, 4.322, 22.189], [10.175, 0.822, 23.708], [9.845, 2.574, 21.896], [0.821, 9.568, 23.281], [0.692, 2.292, 17.804], [8.732, 0.821, 22.186], [2.115, 0.818, 23.645], [2.281, 8.298, 14.923], [9.618, 4.134, 17.595], [2.066, 6.077, 21.695], [10.173, 7.818, 23.712], [7.318, 2.576, 21.702], [8.471, 9.645, 18.029], [6.27, 9.215, 12.576], [4.32, 2.901, 13.59], [7.483, 9.244, 14.433], [9.156, 7.68, 13.936], [0.854, 9.907, 15.804], [3.166, 6.191, 14.737], [9.721, 7.88, 18.028], [0.614, 3.293, 13.364], [4.533, 4.464, 18.068], [3.277, 0.897, 19.958], [3.04, 6.778, 12.032], [3.488, 9.577, 18.201], [5.944, 2.667, 17.6], [3.579, 1.07, 13.464], [6.035, 9.967, 17.527], [5.877, 6.162, 17.919], [3.204, 4.56, 16.035], [6.764, 3.89, 12.779], [1.969, 1.91, 12.12]]}, "structure_after_r2SCAN": {"cell_angstrom": [10.5, 10.5, 29.0], "elements": "O O O O Si O O Si Si Si O O Si O O O O Si Si O O O O O Si Si O Si O O O O O Si Si Si O Si Si Si Si O O O O O O Si O O O O O O O O O O Si Si Si O O Si O O Si O O O Si O O O O O Hf O O Hf O O O O Hf O O O O O O O Hf O Hf O Hf O O Hf O O Hf Hf Hf Hf O Hf Hf O O Hf O O Hf O O O O O O Hf Hf O Hf O O O O O Hf Hf Hf O O Hf O Hf O O Hf O O O O Lu O O Lu Lu Lu Lu Lu Lu O O O O Lu O O O O O", "tags": "10110100000110001001000101100101011111111000110110010101111011101001000121111222212212211111221112221112111221121212212121112112121222221221122211111111111111111111", "positions_angstrom": [[1.234, 5.64, 10.651], [8.428, 9.501, 7.434], [1.349, 2.622, 9.502], [8.141, 5.899, 13.709], [6.46, 1.243, 5.958], [7.805, 5.658, 11.097], [7.334, 5.438, 5.674], [0.918, 10.482, 6.472], [5.293, 10.36, 8.202], [8.407, 6.592, 6.133], [3.147, 2.494, 6.041], [8.85, 3.796, 15.79], [8.289, 7.141, 10.618], [2.041, 4.934, 6.011], [6.105, 4.55, 7.924], [6.341, 0.931, 7.55], [5.335, 0.058, 9.783], [0.314, 2.493, 8.284], [7.405, 8.448, 8.13], [5.692, 7.384, 11.632], [0.814, 1.424, 7.194], [8.409, 8.034, 5.302], [5.873, 8.886, 7.741], [4.709, 5.186, 10.26], [0.693, 5.272, 6.878], [7.496, 2.956, 15.786], [5.593, 1.085, 11.998], [3.574, 0.929, 6.086], [9.287, 2.164, 8.677], [5.35, 2.722, 9.722], [3.861, 0.274, 7.561], [1.178, 8.152, 9.899], [2.281, 0.068, 5.574], [0.755, 9.57, 9.289], [1.656, 6.144, 12.128], [8.12, 4.835, 12.512], [4.899, 5.337, 13.139], [0.637, 6.663, 9.556], [9.13, 1.115, 9.949], [5.63, 3.952, 13.739], [4.1, 9.141, 14.843], [7.872, 6.982, 7.625], [10.147, 10.115, 5.523], [5.003, 0.852, 5.288], [7.596, 1.149, 10.405], [9.551, 6.784, 9.658], [0.218, 3.897, 7.543], [5.97, 1.42, 10.487], [4.647, 9.465, 13.341], [9.927, 5.966, 6.108], [1.153, 6.205, 8.106], [8.513, 8.152, 11.85], [7.592, 0.254, 5.297], [0.657, 7.156, 12.833], [3.555, 4.084, 8.051], [9.474, 3.985, 12.445], [10.196, 1.516, 11.149], [1.057, 4.099, 15.485], [1.299, 1.551, 10.715], [6.264, 4.364, 6.292], [4.711, 6.151, 11.61], [1.731, 0.124, 10.061], [1.964, 4.915, 13.159], [4.898, 4.13, 8.965], [9.734, 10.135, 9.568], [6.743, 2.852, 5.843], [3.355, 4.049, 6.426], [7.492, 1.509, 15.077], [0.94, 9.397, 7.676], [4.732, 4.597, 5.737], [8.635, 9.6, 5.825], [7.388, 8.212, 9.719], [5.359, 9.687, 21.411], [10.078, 0.804, 15.855], [6.707, 8.054, 19.209], [6.295, 4.012, 15.243], [7.887, 2.825, 19.174], [8.128, 0.941, 23.171], [2.83, 9.685, 21.205], [1.588, 2.687, 22.793], [8.128, 7.943, 23.182], [1.375, 9.83, 17.402], [8.127, 4.436, 23.177], [5.684, 4.441, 23.219], [10.541, 0.915, 17.987], [5.684, 7.935, 23.222], [5.363, 2.689, 21.406], [10.119, 8.634, 15.471], [1.579, 7.782, 18.903], [3.766, 0.168, 15.335], [3.978, 6.376, 17.606], [9.533, 6.064, 17.491], [6.833, 2.688, 22.8], [10.606, 9.687, 21.414], [2.74, 2.95, 15.777], [1.901, 1.665, 14.451], [5.33, 0.905, 17.831], [5.686, 0.94, 23.222], [8.079, 6.196, 21.222], [6.831, 9.687, 22.803], [6.723, 4.459, 19.144], [4.024, 7.952, 19.584], [8.32, 10.259, 15.699], [1.583, 6.188, 22.796], [2.699, 2.654, 19.059], [2.659, 9.602, 19.077], [9.464, 2.634, 17.925], [4.245, 7.938, 21.69], [6.827, 6.188, 22.803], [9.19, 4.49, 19.592], [9.243, 0.851, 19.626], [9.492, 7.939, 21.704], [4.074, 2.555, 17.38], [8.078, 9.689, 21.218], [7.976, 6.162, 19.004], [5.362, 6.19, 21.403], [10.94, 4.441, 23.224], [4.963, 7.993, 15.591], [2.881, 7.941, 23.169], [3.919, 4.359, 19.508], [10.608, 6.191, 21.41], [2.731, 6.141, 19.131], [7.826, 9.72, 19.162], [1.522, 4.64, 18.477], [4.248, 4.439, 21.688], [1.523, 0.907, 19.416], [6.685, 0.986, 19.288], [2.834, 2.69, 21.205], [9.215, 7.945, 19.503], [2.881, 4.435, 23.162], [5.322, 7.906, 17.723], [4.25, 0.938, 21.688], [9.496, 4.44, 21.702], [10.941, 0.939, 23.222], [10.61, 2.691, 21.41], [1.586, 9.685, 22.795], [1.514, 2.349, 17.334], [9.498, 0.939, 21.7], [2.881, 0.936, 23.159], [2.621, 8.396, 14.746], [10.367, 4.237, 17.144], [2.832, 6.194, 21.209], [10.939, 7.936, 23.226], [8.083, 2.694, 21.216], [9.157, 9.798, 17.642], [6.513, 9.223, 12.292], [4.466, 2.849, 13.94], [7.735, 9.26, 14.087], [9.277, 7.611, 13.758], [1.303, 10.122, 15.329], [3.334, 6.293, 14.49], [10.39, 8.025, 17.644], [0.621, 3.272, 13.445], [5.321, 4.611, 17.431], [4.045, 1.058, 19.489], [3.209, 6.742, 12.008], [4.189, 9.708, 17.768], [6.789, 2.629, 17.277], [3.757, 1.063, 13.185], [6.7, 9.942, 17.132], [6.646, 6.339, 17.392], [3.72, 4.691, 15.722], [6.844, 3.76, 12.684], [2.152, 2.002, 11.964]]}, "run_times": ["melt and quench of 2 cells with the learned potential PET-MAD, 64 runs (164 atoms): 2,737 to 4,659 s each on 4 vCPUs (AMD EPYC, Intel Xeon).", "r²SCAN relaxation, 128 runs (164 atoms): 130 to 1,307 s each on 16 vCPUs (AMD EPYC, Intel Xeon).", "HSE06 single point, 4 runs (164 atoms): 473 to 563 s each on 16 vCPUs (AMD EPYC)."]}